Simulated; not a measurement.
{"formula": "AuV2Te6", "space_group": "C2/m", "property": "magnetic moments under pressure", "method": {"name": "r²SCAN+rVV10, from cells of slightly less and more volume with the shape and atoms relaxed, at 0 K", "program": "dft", "known_error": "In our tests of r²SCAN on three strongly magnetic metals, the net moment's fall with pressure was within 12% of the measured one in two of them, but three times too small in YFe₂, and in 29 crystals whose d ln m/d ln V was 1 or more, another meta-GGA found no magnetic order in half, and typically differed by a factor of two in the rest."}, "notes": ["The values leave out spin–orbit coupling.", "The remaining notes are on the crystal's structure and ground state.", "r²SCAN+rVV10 can give a metal moments that are too large, or that the real one lacks, and can choose the wrong order."], "values": {"log_moment_slope_with_log_volume": 0.41, "hydrostatic_bulk_modulus_GPa": 39.7}, "structure": {"cell": {"a": 13.408, "b": 3.95, "c": 9.075, "beta": 97.59}, "sites": [["Au", "2a", 0, 0, 0], ["V", "4i", 0.2991, 0, 0.642], ["Te", "4i", 0.0569, 0, 0.2906], ["Te", "4i", 0.322, 0, 0.9512], ["Te", "4i", 0.3412, 0, 0.3666]], "relaxed_in": "r²SCAN+rVV10", "starting_structure": "a calculated one from the Alexandria database"}, "ground_state": {"method": "r²SCAN+rVV10", "program": "dft", "energy_above_hull_meV_per_atom": 62, "magnetic_order": "antiferromagnetic"}, "notes_on_the_results": {"notes": ["With 2% less and more volume (steps of 0.02 in ln V), and the shape and atoms relaxed, in the same magnetic order, the pressure changes by +0.84 and −0.75 GPa, which is a bulk modulus of 39.7 GPa. Each 1% of volume changes a by 0.42%, b by 0.24% and c by 0.36%, and the angles too.", "The integral of the spin density's size, which is 0.61 μB per atom, changes by −0.85% when squeezed and by +0.79% when stretched, so d ln m/d ln V is 0.41."]}, "run_times": {"this_property": ["r²SCAN+rVV10 relaxation in a fixed cell, 9 runs (18 atoms, 225 k-points, spin-polarised): from 88 s (3 steps) to 3.5 min (7 steps) on 16 vCPUs (AMD EPYC), summing to 22 min."]}}